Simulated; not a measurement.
{"material": "amorphous Zn₄₈Mg₃₀In₁₂Ga₁₀ oxide", "nominal_atomic_percent": {"Ga": 4.74, "In": 5.69, "Mg": 14.22, "O": 52.61, "Zn": 22.75}, "how_its_cells_were_made": "The learned potential PET-MAD-S 1.6 cooled 6 melts of about 98 atoms (starting temperature 2500 to 2900 K) at 54 to 520 K/ps, with its pressure corrected to DFT's, to 45% of their starting temperature, and then to 300 K in a few ps. VASP, in r²SCAN+rVV10 without spin, then relaxed each glass's atoms and volume at 0 K. Springs kept the hot anions from pairing. So fast a quench leaves more disorder than a real glass has, and the composition may really crystallise or unmix.", "cell": "Number 5 of 6. One cell's values scatter about the glass's.", "atoms_in_the_cell": {"Ga": 5, "In": 5, "Mg": 14, "O": 51, "Zn": 22}, "structure": {"method": "A learned potential's quench, last relaxed in r²SCAN+rVV10 by our DFT code.", "cubic_cell_side_angstrom": 10.672, "positions_angstrom": {"Ga": [[10.17, 5.0, 5.6], [4.02, 5.07, 1.17], [3.8, 9.39, 10.39], [7.44, 8.24, 3.09], [10.66, 7.52, 3.56]], "In": [[7.39, 10.15, 6.97], [3.14, 10.35, 3.57], [2.21, 7.8, 5.88], [2.17, 5.08, 7.54], [9.4, 4.29, 1.26]], "Mg": [[1.75, 4.98, 3.22], [0.0, 10.48, 4.02], [5.59, 8.9, 5.0], [9.34, 8.13, 5.98], [4.72, 6.07, 4.47], [10.1, 6.09, 8.68], [7.21, 6.16, 0.85], [1.7, 8.37, 8.79], [7.22, 0.99, 3.6], [5.18, 4.82, 6.97], [5.61, 10.39, 1.7], [1.14, 6.67, 0.65], [5.45, 1.65, 5.66], [4.09, 2.59, 3.35]], "O": [[0.19, 1.21, 8.45], [7.23, 8.3, 6.07], [3.7, 8.02, 9.21], [7.71, 0.71, 8.62], [0.48, 8.76, 4.89], [0.5, 8.04, 1.9], [6.34, 5.89, 8.24], [6.26, 3.11, 9.99], [1.23, 6.92, 7.5], [9.32, 6.25, 6.71], [7.79, 7.95, 1.3], [2.11, 2.24, 0.32], [0.64, 6.03, 4.44], [5.91, 7.31, 3.55], [4.51, 3.38, 1.53], [2.68, 5.63, 0.1], [7.5, 4.57, 2.12], [5.37, 10.41, 6.33], [2.01, 9.92, 10.17], [7.66, 1.21, 5.7], [5.33, 6.24, 0.58], [4.02, 9.07, 1.54], [3.32, 1.55, 8.29], [8.73, 3.72, 7.85], [3.92, 4.64, 8.51], [10.11, 2.42, 1.15], [1.33, 0.17, 2.65], [4.24, 0.91, 2.41], [8.91, 7.7, 4.01], [9.12, 0.71, 3.38], [6.25, 5.27, 5.39], [2.11, 9.57, 7.17], [7.05, 1.19, 1.4], [5.68, 2.91, 7.09], [0.65, 4.52, 9.01], [9.74, 10.16, 0.28], [6.51, 9.84, 3.41], [9.47, 9.57, 7.36], [9.12, 3.89, 4.59], [0.58, 5.07, 1.62], [0.86, 3.87, 6.33], [8.66, 5.48, 10.32], [2.12, 3.11, 3.43], [4.96, 0.19, 10.46], [0.33, 1.12, 5.42], [3.63, 8.64, 4.59], [3.51, 5.97, 6.01], [3.46, 1.32, 5.11], [6.01, 2.57, 3.95], [0.12, 7.53, 9.89], [3.56, 5.77, 2.88]], "Zn": [[1.78, 2.4, 5.26], [1.58, 4.03, 10.6], [0.9, 9.83, 1.05], [6.43, 3.1, 1.37], [6.63, 1.17, 10.07], [7.21, 4.16, 4.14], [3.59, 0.16, 7.0], [7.53, 2.4, 7.31], [7.43, 4.48, 9.1], [7.31, 6.4, 6.61], [9.45, 8.21, 0.41], [1.13, 2.11, 2.07], [4.65, 2.81, 8.77], [9.49, 10.67, 9.11], [4.6, 7.42, 2.14], [1.84, 1.09, 9.41], [9.02, 0.87, 1.44], [9.35, 2.01, 4.95], [4.69, 6.37, 9.31], [3.89, 1.68, 0.63], [10.49, 3.03, 8.05], [0.47, 10.59, 6.92]]}}, "density": {"method": "The volume that VASP's r²SCAN+rVV10 gave after the learned potential's quench.", "known_error": "It was 4% from the measured density (root mean square) in 45 oxide glasses and dense films.", "g_per_cm3": 4.81}, "thermal_conductivity": {"method": "Calculated by the harmonic theory of Allen and Feldman, in r²SCAN+rVV10 without spin, by our plane-wave PAW DFT code. That relaxed the cell's atoms again at its volume, to 0.003 eV/Å, and found its force constants by perturbation theory, at 500 eV and Γ. They were interpolated to 4×4×4 wavevectors, with the long-ranged forces of the Born charges. A mode's diffusivity sums its couplings to the others by the heat flux, and we gave that sum's delta function a Gaussian's standard deviation of 1.1 meV, which is four spacings of the lower half of the modes. The modes have Bose–Einstein statistics, and the structure is frozen at every temperature. Anharmonicity, the long free paths of sound waves, any electrons' heat and a film's interfaces are left out.", "known_error": "It usually reads low, and it failed its check on films. For about 55 bulk oxide glasses at room temperature, it gave a median 0.8 of the measured value, and 0.65 to 1.1 for eight in ten. About a quarter of those were measured as diffusivities, which we multiplied by our own heat capacities. For 19 oxide and nitride films the median was 0.8 too, but that range was 0.5 to 1.6, and it predicted the changes between one laboratory's films no better than assuming none. In–Zn and In–Ga–Zn oxides read 0.45 to 0.75, and no oxide of Hf or Zr could be checked. Other temperatures are nearly unchecked, and the cold values can be much lower still, as Si₃N₄'s was at 100 K.", "at_300_k_w_per_m_k": 0.764, "along_x_y_and_z_at_300_k_w_per_m_k": [0.817, 0.743, 0.732], "by_temperature_w_per_m_k": {"100 K": 0.425, "150 K": 0.562, "200 K": 0.655, "250 K": 0.72, "300 K": 0.764, "400 K": 0.818, "500 K": 0.846, "600 K": 0.863}}, "dielectric_response": {"method": "Perturbation theory in r²SCAN+rVV10 by our DFT code, on a shifted 2×2×2 mesh, with the ions' part from the harmonic modes at Γ. One soft mode can dominate that part in a cell.", "known_error": "These weren't themselves checked against measurements. In 356 oxide cells both constants were a median 2% above those of a method in VASP, whose static constant erred by about 25% against measured oxides. That one was 1.6 to 1.8 times too high for five of nine films with much La or Zr, and only 0.4 to 0.6 of the four highest measured constants, those of Nb₂O₅, SrTa₂O₆, LaLuO₃ and a bismuth borate.", "electronic_dielectric_constant": 3.69, "static_dielectric_constant": 10.3, "mean_born_charges_e": {"Ga": 2.69, "In": 2.99, "Mg": 1.97, "O": -1.97, "Zn": 2.03}}, "notes_on_the_results": {"remarks": ["1 of the 6 melts showed Bragg peaks at first, and ended amorphous only when cooled again, faster."]}, "run_times": ["r²SCAN+rVV10 relaxation, perturbation theory with a field and Allen–Feldman sums in our DFT code (97 atoms): 552 s on 16 vCPUs (AMD EPYC)."]}